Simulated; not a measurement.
{"formula": "Na2BeF4", "space_group": "P2_1/c", "property": "infrared spectrum", "method": {"name": "r²SCAN, from the harmonic vibrations at Γ and the Born charges", "program": "dft", "known_error": "In our tests of r²SCAN on 200 measured infrared and Raman lines of 41 crystals, half of the frequencies were within 1.6% and nine in ten within 7%, soft ones worst, but no intensity was compared with a measurement."}, "notes": ["By symmetry, the optical modes are 21Ag + 21Bg, seen in Raman spectra alone; and 20Au + 19Bu, seen in infrared spectra alone.", "Only a few kinds of bond are examined in naming a mode's motion, so it may also stretch others.", "The lines are at their harmonic, transverse frequencies. Stability away from Γ wasn't calculated. Intensities are areas, averaged over directions and for a mole of the formula as it's written. A relative one has the largest as 100, and is null where symmetry forbids the line. Brackets give the direction of the field that is absorbed. Only the main shares of the kinetic energy are given.", "The remaining notes are on the crystal's structure and ground state.", "The gap of a halide in r²SCAN is typically 25 to 35% too narrow, by our tests."], "caution": "Some of these results are doubtful; see the notes after them.", "structure": {"cell": {"a": 5.533, "b": 7.926, "c": 8.773, "beta": 118.44}, "sites": [["Na", "4e", 0.0865, 0.1562, 0.3735], ["Na", "4e", 0.3531, 0.0137, 0.1338], ["Be", "4e", 0.2544, 0.6952, 0.9621], ["F", "4e", 0.0154, 0.6821, 0.433], ["F", "4e", 0.1743, 0.6067, 0.7896], ["F", "4e", 0.2876, 0.5644, 0.1015], ["F", "4e", 0.4818, 0.1957, 0.9777]], "relaxed_in": "r²SCAN", "starting_structure": "a measured one from the Crystallography Open Database"}, "values": {"infrared_active_lines": 39, "strongest_line_cm-1": 775, "its_intensity_km_per_mol": 393, "total_intensity_km_per_mol": 1750, "highest_polar_longitudinal_frequency_cm-1": 948, "lines": [{"frequency_cm-1": 81, "symmetry": "Ag", "relative_intensity": null, "raman_active": true, "kinetic_energy": "F 74%, Na 20%", "motion": "shifts BeF₄ groups"}, {"frequency_cm-1": 91, "symmetry": "Au (∥ b)", "relative_intensity": 0, "raman_active": false, "kinetic_energy": "F 67%, Na 26%", "motion": "shifts BeF₄ groups"}, {"frequency_cm-1": 96, "symmetry": "Bg", "relative_intensity": null, "raman_active": true, "kinetic_energy": "F 79%, Na 16%"}, {"frequency_cm-1": 96, "symmetry": "Bu (⊥ b)", "relative_intensity": 1, "raman_active": false, "kinetic_energy": "F 61%, Na 34%"}, {"frequency_cm-1": 98, "symmetry": "Bg", "relative_intensity": null, "raman_active": true, "kinetic_energy": "F 78%, Na 21%", "motion": "turns BeF₄ groups"}, {"frequency_cm-1": 99, "symmetry": "Ag", "relative_intensity": null, "raman_active": true, "kinetic_energy": "F 64%, Na 30%"}, {"frequency_cm-1": 100, "symmetry": "Au (∥ b)", "relative_intensity": 1, "raman_active": false, "kinetic_energy": "F 80%, Na 19%", "motion": "turns BeF₄ groups"}, {"frequency_cm-1": 108, "symmetry": "Ag", "relative_intensity": null, "raman_active": true, "kinetic_energy": "F 69%, Na 26%"}, {"frequency_cm-1": 115, "symmetry": "Bu (⊥ b)", "relative_intensity": 0, "raman_active": false, "kinetic_energy": "F 97%", "motion": "turns BeF₄ groups"}, {"frequency_cm-1": 116, "symmetry": "Au (∥ b)", "relative_intensity": 0, "raman_active": false, "kinetic_energy": "F 79%, Na 20%", "motion": "turns BeF₄ groups"}, {"frequency_cm-1": 128, "symmetry": "Bg", "relative_intensity": null, "raman_active": true, "kinetic_energy": "F 78%", "motion": "shifts BeF₄ groups"}, {"frequency_cm-1": 133, "symmetry": "Ag", "relative_intensity": null, "raman_active": true, "kinetic_energy": "F 85%", "motion": "turns BeF₄ groups"}, {"frequency_cm-1": 144, "symmetry": "Bu (⊥ b)", "relative_intensity": 1, "raman_active": false, "kinetic_energy": "F 88%", "motion": "turns BeF₄ groups"}, {"frequency_cm-1": 144, "symmetry": "Au (∥ b)", "relative_intensity": 1, "raman_active": false, "kinetic_energy": "F 80%, Na 17%", "motion": "turns BeF₄ groups"}, {"frequency_cm-1": 146, "symmetry": "Bg", "relative_intensity": null, "raman_active": true, "kinetic_energy": "F 51%, Na 45%"}, {"frequency_cm-1": 148, "symmetry": "Ag", "relative_intensity": null, "raman_active": true, "kinetic_energy": "F 68%, Na 27%"}, {"frequency_cm-1": 151, "symmetry": "Au (∥ b)", "relative_intensity": 0, "raman_active": false, "kinetic_energy": "Na 92%"}, {"frequency_cm-1": 156, "symmetry": "Bg", "relative_intensity": null, "raman_active": true, "kinetic_energy": "F 61%, Na 34%"}, {"frequency_cm-1": 160, "symmetry": "Bu (⊥ b)", "relative_intensity": 1, "raman_active": false, "kinetic_energy": "F 51%, Na 49%"}, {"frequency_cm-1": 164, "symmetry": "Bg", "relative_intensity": null, "raman_active": true, "kinetic_energy": "F 54%, Na 40%"}, {"frequency_cm-1": 166, "symmetry": "Ag", "relative_intensity": null, "raman_active": true, "kinetic_energy": "Na 63%, F 36%"}, {"frequency_cm-1": 170, "symmetry": "Bu (⊥ b)", "relative_intensity": 10, "raman_active": false, "kinetic_energy": "F 54%, Na 46%"}, {"frequency_cm-1": 173, "symmetry": "Ag", "relative_intensity": null, "raman_active": true, "kinetic_energy": "Na 65%, F 35%"}, {"frequency_cm-1": 184, "symmetry": "Au (∥ b)", "relative_intensity": 0, "raman_active": false, "kinetic_energy": "F 60%, Na 33%"}, {"frequency_cm-1": 190, "symmetry": "Ag", "relative_intensity": null, "raman_active": true, "kinetic_energy": "Na 51%, F 47%"}, {"frequency_cm-1": 190, "symmetry": "Bg", "relative_intensity": null, "raman_active": true, "kinetic_energy": "F 51%, Na 48%"}, {"frequency_cm-1": 193, "symmetry": "Au (∥ b)", "relative_intensity": 0, "raman_active": false, "kinetic_energy": "Na 65%, F 35%"}, {"frequency_cm-1": 194, "symmetry": "Ag", "relative_intensity": null, "raman_active": true, "kinetic_energy": "Na 78%, F 21%"}, {"frequency_cm-1": 198, "symmetry": "Bg", "relative_intensity": null, "raman_active": true, "kinetic_energy": "Na 68%, F 30%"}, {"frequency_cm-1": 203, "symmetry": "Bu (⊥ b)", "relative_intensity": 11, "raman_active": false, "kinetic_energy": "Na 67%, F 31%"}, {"frequency_cm-1": 206, "symmetry": "Bg", "relative_intensity": null, "raman_active": true, "kinetic_energy": "Na 85%"}, {"frequency_cm-1": 209, "symmetry": "Bu (⊥ b)", "relative_intensity": 15, "raman_active": false, "kinetic_energy": "Na 66%, F 33%"}, {"frequency_cm-1": 209, "symmetry": "Au (∥ b)", "relative_intensity": 23, "raman_active": false, "kinetic_energy": "Na 71%, F 28%"}, {"frequency_cm-1": 215, "symmetry": "Au (∥ b)", "relative_intensity": 1, "raman_active": false, "kinetic_energy": "Na 71%, F 27%"}, {"frequency_cm-1": 217, "symmetry": "Bg", "relative_intensity": null, "raman_active": true, "kinetic_energy": "F 50%, Na 47%"}, {"frequency_cm-1": 220, "symmetry": "Bu (⊥ b)", "relative_intensity": 5, "raman_active": false, "kinetic_energy": "Na 76%, F 24%"}, {"frequency_cm-1": 221, "symmetry": "Ag", "relative_intensity": null, "raman_active": true, "kinetic_energy": "Na 69%, F 31%"}, {"frequency_cm-1": 222, "symmetry": "Au (∥ b)", "relative_intensity": 2, "raman_active": false, "kinetic_energy": "Na 62%, F 35%"}, {"frequency_cm-1": 228, "symmetry": "Bg", "relative_intensity": null, "raman_active": true, "kinetic_energy": "Na 75%, F 22%"}, {"frequency_cm-1": 229, "symmetry": "Bu (⊥ b)", "relative_intensity": 9, "raman_active": false, "kinetic_energy": "Na 80%, F 20%"}, {"frequency_cm-1": 231, "symmetry": "Ag", "relative_intensity": null, "raman_active": true, "kinetic_energy": "Na 66%, F 34%"}, {"frequency_cm-1": 241, "symmetry": "Au (∥ b)", "relative_intensity": 12, "raman_active": false, "kinetic_energy": "Na 58%, F 41%"}, {"frequency_cm-1": 243, "symmetry": "Ag", "relative_intensity": null, "raman_active": true, "kinetic_energy": "Na 67%, F 31%"}, {"frequency_cm-1": 255, "symmetry": "Bg", "relative_intensity": null, "raman_active": true, "kinetic_energy": "Na 72%, F 28%"}, {"frequency_cm-1": 255, "symmetry": "Bu (⊥ b)", "relative_intensity": 24, "raman_active": false, "kinetic_energy": "Na 70%, F 28%"}, {"frequency_cm-1": 272, "symmetry": "Bg", "relative_intensity": null, "raman_active": true, "kinetic_energy": "F 92%", "motion": "bends BeF₄ groups"}, {"frequency_cm-1": 280, "symmetry": "Ag", "relative_intensity": null, "raman_active": true, "kinetic_energy": "F 88%", "motion": "bends BeF₄ groups"}, {"frequency_cm-1": 285, "symmetry": "Bu (⊥ b)", "relative_intensity": 2, "raman_active": false, "kinetic_energy": "F 91%", "motion": "bends BeF₄ groups"}, {"frequency_cm-1": 291, "symmetry": "Au (∥ b)", "relative_intensity": 0, "raman_active": false, "kinetic_energy": "F 87%", "motion": "bends BeF₄ groups"}, {"frequency_cm-1": 295, "symmetry": "Au (∥ b)", "relative_intensity": 2, "raman_active": false, "kinetic_energy": "F 91%", "motion": "bends BeF₄ groups"}, {"frequency_cm-1": 298, "symmetry": "Ag", "relative_intensity": null, "raman_active": true, "kinetic_energy": "F 91%", "motion": "bends BeF₄ groups"}, {"frequency_cm-1": 307, "symmetry": "Bg", "relative_intensity": null, "raman_active": true, "kinetic_energy": "F 83%, Na 16%", "motion": "bends BeF₄ groups"}, {"frequency_cm-1": 319, "symmetry": "Bu (⊥ b)", "relative_intensity": 0, "raman_active": false, "kinetic_energy": "F 83%, Na 16%", "motion": "bends BeF₄ groups"}, {"frequency_cm-1": 376, "symmetry": "Au (∥ b)", "relative_intensity": 0, "raman_active": false, "kinetic_energy": "F 91%", "motion": "bends BeF₄ groups"}, {"frequency_cm-1": 379, "symmetry": "Bu (⊥ b)", "relative_intensity": 1, "raman_active": false, "kinetic_energy": "F 92%", "motion": "bends BeF₄ groups"}, {"frequency_cm-1": 381, "symmetry": "Ag", "relative_intensity": null, "raman_active": true, "kinetic_energy": "F 91%", "motion": "bends BeF₄ groups"}, {"frequency_cm-1": 394, "symmetry": "Bu (⊥ b)", "relative_intensity": 2, "raman_active": false, "kinetic_energy": "F 91%", "motion": "bends BeF₄ groups"}, {"frequency_cm-1": 395, "symmetry": "Au (∥ b)", "relative_intensity": 0, "raman_active": false, "kinetic_energy": "F 91%", "motion": "bends BeF₄ groups"}, {"frequency_cm-1": 397, "symmetry": "Bg", "relative_intensity": null, "raman_active": true, "kinetic_energy": "F 94%", "motion": "bends BeF₄ groups"}, {"frequency_cm-1": 402, "symmetry": "Ag", "relative_intensity": null, "raman_active": true, "kinetic_energy": "F 93%", "motion": "bends BeF₄ groups"}, {"frequency_cm-1": 403, "symmetry": "Bg", "relative_intensity": null, "raman_active": true, "kinetic_energy": "F 92%", "motion": "bends BeF₄ groups"}, {"frequency_cm-1": 405, "symmetry": "Au (∥ b)", "relative_intensity": 1, "raman_active": false, "kinetic_energy": "F 90%", "motion": "bends BeF₄ groups"}, {"frequency_cm-1": 409, "symmetry": "Bu (⊥ b)", "relative_intensity": 0, "raman_active": false, "kinetic_energy": "F 91%", "motion": "bends BeF₄ groups"}, {"frequency_cm-1": 413, "symmetry": "Ag", "relative_intensity": null, "raman_active": true, "kinetic_energy": "F 92%", "motion": "bends BeF₄ groups"}, {"frequency_cm-1": 414, "symmetry": "Bg", "relative_intensity": null, "raman_active": true, "kinetic_energy": "F 90%", "motion": "bends BeF₄ groups"}, {"frequency_cm-1": 568, "symmetry": "Bu (⊥ b)", "relative_intensity": 0, "raman_active": false, "kinetic_energy": "F 99%", "motion": "stretches Be–F symmetrically"}, {"frequency_cm-1": 568, "symmetry": "Bg", "relative_intensity": null, "raman_active": true, "kinetic_energy": "F 98%", "motion": "stretches Be–F symmetrically"}, {"frequency_cm-1": 570, "symmetry": "Au (∥ b)", "relative_intensity": 0, "raman_active": false, "kinetic_energy": "F 99%", "motion": "stretches Be–F symmetrically"}, {"frequency_cm-1": 571, "symmetry": "Ag", "relative_intensity": null, "raman_active": true, "kinetic_energy": "F 99%", "motion": "stretches Be–F symmetrically"}, {"frequency_cm-1": 775, "symmetry": "Bu (⊥ b)", "relative_intensity": 100, "raman_active": false, "kinetic_energy": "Be 83%, F 17%", "motion": "stretches Be–F antisymmetrically"}, {"frequency_cm-1": 784, "symmetry": "Au (∥ b)", "relative_intensity": 9, "raman_active": false, "kinetic_energy": "Be 82%, F 17%", "motion": "stretches Be–F antisymmetrically"}, {"frequency_cm-1": 787, "symmetry": "Ag", "relative_intensity": null, "raman_active": true, "kinetic_energy": "Be 83%, F 17%", "motion": "stretches Be–F antisymmetrically"}, {"frequency_cm-1": 802, "symmetry": "Bg", "relative_intensity": null, "raman_active": true, "kinetic_energy": "Be 82%, F 17%", "motion": "stretches Be–F antisymmetrically"}, {"frequency_cm-1": 831, "symmetry": "Bu (⊥ b)", "relative_intensity": 21, "raman_active": false, "kinetic_energy": "Be 83%, F 17%", "motion": "stretches Be–F antisymmetrically"}, {"frequency_cm-1": 834, "symmetry": "Au (∥ b)", "relative_intensity": 93, "raman_active": false, "kinetic_energy": "Be 83%, F 17%", "motion": "stretches Be–F antisymmetrically"}, {"frequency_cm-1": 843, "symmetry": "Ag", "relative_intensity": null, "raman_active": true, "kinetic_energy": "Be 83%, F 16%", "motion": "stretches Be–F antisymmetrically"}, {"frequency_cm-1": 856, "symmetry": "Ag", "relative_intensity": null, "raman_active": true, "kinetic_energy": "Be 82%, F 18%", "motion": "stretches Be–F antisymmetrically"}, {"frequency_cm-1": 868, "symmetry": "Bg", "relative_intensity": null, "raman_active": true, "kinetic_energy": "Be 83%, F 17%", "motion": "stretches Be–F antisymmetrically"}, {"frequency_cm-1": 870, "symmetry": "Bu (⊥ b)", "relative_intensity": 90, "raman_active": false, "kinetic_energy": "Be 81%, F 19%", "motion": "stretches Be–F antisymmetrically"}, {"frequency_cm-1": 915, "symmetry": "Au (∥ b)", "relative_intensity": 2, "raman_active": false, "kinetic_energy": "Be 81%, F 18%", "motion": "stretches Be–F antisymmetrically"}, {"frequency_cm-1": 917, "symmetry": "Bg", "relative_intensity": null, "raman_active": true, "kinetic_energy": "Be 80%, F 19%", "motion": "stretches Be–F antisymmetrically"}]}, "ground_state": {"method": "r²SCAN", "program": "dft", "energy_above_hull_meV_per_atom": 0, "magnetic_order": "none"}, "notes_on_the_results": {"notes": ["The second strongest line, at 834 cm⁻¹, is 93% as strong as the strongest, so a small error could make them change places.", "The Born charges, as means over directions and each element's atoms, are 1.04 for Na, 1.67 for Be and −0.94 for F."]}, "run_times": {"this_property": ["r²SCAN DFPT Γ-point phonons, permittivity and Born charges with their ground state (28 atoms, 36 k-points, further k-points of its own for the field's response): 68 s on 16 vCPUs (AMD EPYC)."]}}